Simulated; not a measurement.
{"formula": "Ca2Mg3Ag", "space_group": "P6_3/mmc", "property": "relaxed structure and formation energy", "method": {"name": "r²SCAN", "program": "dft", "known_error": "On alloys and other crystals with few anions or none in our tests, it missed measured formation enthalpies by 0.05 eV per atom and volumes by 1.5% on average. Its competing phases and elements may have used any of our builds. Put on one zero, their energies agreed within 0.13 meV per atom in nine of ten, but about one magnetic run in fifty ended in another state."}, "notes": ["A learned potential took the relaxation's first steps, and DFT finished it. No distortion of lower symmetry was looked for, except any that an order of spins or orbitals brings, so the crystal may be unstable against one.", "The hull is built from a list of measured and predicted phases of these elements, in the same method. Most of those were relaxed by a learned potential and then loosely by DFT, which in a few left the potential's cell as it was.", "In our tests the cohesive energies of 22 transition metals missed by 0.4 eV per atom on average, and a compound carries its elements' errors in proportion.", "The states at the Fermi level are averaged over about 0.1 eV.", "The formation energy is relative to fcc Ca, hcp Mg and fcc Ag.", "Our list of phases has no other structure of this formula, so none was compared."], "structure": {"cell": {"a": 6.083, "c": 9.724}, "sites": [["Ca", "4f", "1/3", "2/3", 0.0588], ["Mg", "6h", 0.836, 0.672, 0.25], ["Ag", "2a", 0, 0, 0]], "relaxed_in": "r²SCAN", "before_relaxation": {"source": "a calculated one from the Alexandria database", "space_group": "P6_3/mmc", "cell": {"a": 6.12, "c": 9.668}, "sites": [["Ca", "4f", "1/3", "2/3", 0.0596], ["Mg", "6h", 0.8351, 0.6702, 0.25], ["Ag", "2a", 0, 0, 0]]}}, "values": {"formation_energy_eV_per_atom": -0.179, "energy_above_hull_meV_per_atom": 20, "cohesive_energy_eV_per_atom": 2.21, "band_gap_eV": 0.0, "states_at_fermi_level_per_eV_per_atom": 0.66, "unenhanced_sommerfeld_coefficient_mJ_per_K2_per_mol_of_atoms": 1.55, "density_g_per_cm3": 2.78, "volume_Å3_per_atom": 25.97, "magnetic_order": "none", "dimensions_of_bonding": 3, "is_polar": false, "nearest_neighbours_Å": {"Mg–Ag": 2.98, "Ca–Mg": 3.49}, "neighbours": {"Ca": "9 Mg (3 at 3.49 and 6 at 3.56 Å), 3 Ag at 3.56 Å and 4 Ca (3 at 3.69 and 1 at 3.72 Å)", "Mg": "2 Ag at 2.98 Å, 4 Mg (2 at 2.99 and 2 at 3.09 Å) and 6 Ca (2 at 3.49 and 4 at 3.56 Å) [icosahedron]", "Ag": "6 Mg at 2.98 Å and 6 Ca at 3.56 Å [icosahedron]"}, "lowest_mixture_of_other_formulas": [{"formula": "CaMg2", "space_group": "P6_3/mmc", "share_of_atoms": 0.5, "formation_energy_eV_per_atom": -0.131, "structure_is_from": "the Materials Project"}, {"formula": "CaMgAg", "space_group": "Pnma", "share_of_atoms": 0.5, "formation_energy_eV_per_atom": -0.267, "structure_is_from": "OQMD"}], "energy_above_that_mixture_meV_per_atom": 20}, "notes_on_the_results": {"notes": ["The relaxed crystal is itself among the listed phases, one from Alexandria.", "No lower state came from starting with parallel or opposed spins."]}, "run_times": {"relaxation_and_ground_state": ["The learned potential PET-MAD, first guess at the structure, which DFT may not use (12 atoms): 17 s on 4 vCPUs (AMD EPYC).", "r²SCAN single point, 8 runs (12 atoms): from 10 s (144 k-points, light settings) to 34 s (144 k-points, spin-polarised, light settings) on 4 vCPUs (AMD EPYC), summing to 2.8 min.", "r²SCAN single point, 2 runs (24 atoms, 72 k-points, spin-polarised, light settings): 25 to 26 s each on 16 vCPUs (AMD EPYC).", "r²SCAN relaxation (12 atoms, 144 k-points, 5 steps): 11 s on 16 vCPUs (AMD EPYC).", "r²SCAN single point with band energies (12 atoms, 196 k-points, bands at 88 k-points): 11 s on 16 vCPUs (AMD EPYC).", "Together these used 32 vCPU-minutes."]}}